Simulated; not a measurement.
{"series": "The ions of IrHₙF2, in the gas", "what_changes": "the number of H ligands, n", "about": "These values are gathered from the members' own records, and the series may have further members that aren't given here. A pair of members is compared in the methods that have both. The methods disagree on it if two put it in opposite orders, each by more than any stated margin, and it's otherwise too close to tell if one is within that margin. Signs are counted likewise. A percentage is null where the mean size is within the margin. Agreement between methods doesn't show that they're right.", "quantities": [{"quantity": "the vertical ionisation energy, in eV", "methods_and_checks": ["Single points in PySCF, in a triple-zeta basis with diffuse functions (quadruple zeta for CCSD(T)), on ωB97X-D3(BJ) structures, with a shared spin–orbit shift and, unless the value is vertical, zero-point energy. A member may never have been made. The check that follows covers only the members that are marked as within it. On 24 measured vertical ionisation energies of transition metals' compounds (d⁰ and d¹⁰ halides and oxides, metallocenes and two carbonyls), ωB97M-V is off by a mean of 0.22 eV (2.3%), which passes the limit of 5% that was set beforehand, as do its trends."], "members": [{"member": "IrF2", "ωB97M-V": 10.76, "PBE0-D3(BJ)": 10.53, "r²SCAN-D4": 10.16, "B2GP-PLYP-D3(BJ)": 10.62, "CCSD(T)": 10.57}, {"member": "IrHF2", "ωB97M-V": 10.49, "PBE0-D3(BJ)": 10.37, "r²SCAN-D4": 10.25, "B2GP-PLYP-D3(BJ)": 10.47, "CCSD(T)": 10.5}, {"member": "IrH2F2", "ωB97M-V": 10.28, "PBE0-D3(BJ)": 10.15, "r²SCAN-D4": 9.86, "B2GP-PLYP-D3(BJ)": 10.22, "CCSD(T)": 10.25}], "agreement": {"margin": 0.05, "all methods": {"on_each_member's_sign": {"agree": 3, "disagree": 0}, "on_each_pair's_order": {"agree": 2, "disagree": 1}}, "PBE0-D3(BJ) against ωB97M-V": {"on_each_member's_sign": {"agree": 3, "disagree": 0}, "on_each_pair's_order": {"agree": 3, "disagree": 0}, "mean_difference": -0.16, "mean_absolute_difference_as_percent_of_the_mean_size": 1.5, "mean_absolute_difference_in_changes_between_members_as_percent_of_their_mean_size": 22.9}, "r²SCAN-D4 against ωB97M-V": {"on_each_member's_sign": {"agree": 3, "disagree": 0}, "on_each_pair's_order": {"agree": 2, "disagree": 1}, "mean_difference": -0.42, "mean_absolute_difference_as_percent_of_the_mean_size": 4.0, "mean_absolute_difference_in_changes_between_members_as_percent_of_their_mean_size": 75.0}, "B2GP-PLYP-D3(BJ) against ωB97M-V": {"on_each_member's_sign": {"agree": 3, "disagree": 0}, "on_each_pair's_order": {"agree": 3, "disagree": 0}, "mean_difference": -0.0733, "mean_absolute_difference_as_percent_of_the_mean_size": 0.7, "mean_absolute_difference_in_changes_between_members_as_percent_of_their_mean_size": 25.0}, "CCSD(T) against ωB97M-V": {"on_each_member's_sign": {"agree": 3, "disagree": 0}, "on_each_pair's_order": {"agree": 3, "disagree": 0}, "mean_difference": -0.07, "mean_absolute_difference_as_percent_of_the_mean_size": 0.7, "mean_absolute_difference_in_changes_between_members_as_percent_of_their_mean_size": 41.7}}}, {"quantity": "the adiabatic ionisation energy, in eV", "methods_and_checks": ["Single points in PySCF, in a triple-zeta basis with diffuse functions (quadruple zeta for CCSD(T)), on ωB97X-D3(BJ) structures, with a shared spin–orbit shift and, unless the value is vertical, zero-point energy. A member may never have been made. Each ion has the lowest form that any start reached. Other isomers weren't searched for, and may lie lower. The check that follows covers only the members that are marked as within it. On 23 measured adiabatic ionisation energies of transition metals' compounds (small oxides, carbonyls, Cp compounds and three monofluorides), ωB97M-V is off by a mean of 0.22 eV (2.9%), which passes the limit of 5% that was set beforehand, as do its trends."], "members": [{"member": "IrF2", "ωB97M-V": 10.7, "PBE0-D3(BJ)": 10.46, "r²SCAN-D4": 10.11, "B2GP-PLYP-D3(BJ)": 10.56, "CCSD(T)": 10.53}, {"member": "IrHF2", "ωB97M-V": 10.42, "PBE0-D3(BJ)": 10.29, "r²SCAN-D4": 10.2, "B2GP-PLYP-D3(BJ)": 10.41, "CCSD(T)": 10.45}, {"member": "IrH2F2", "note": "IrH2F2⁺ has 1 stretched or broken Ir–H bond (2.80 Å) and 1 new F–H contact at a bonding distance (0.94 Å). So this value isn't comparable with an intact ion's.", "ωB97M-V": 9.42, "PBE0-D3(BJ)": 9.54, "r²SCAN-D4": 9.74, "B2GP-PLYP-D3(BJ)": 9.57, "CCSD(T)": 9.54}], "agreement": {"margin": 0.05, "all methods": {"on_each_member's_sign": {"agree": 3, "disagree": 0}, "on_each_pair's_order": {"agree": 2, "disagree": 1}}, "PBE0-D3(BJ) against ωB97M-V": {"on_each_member's_sign": {"agree": 3, "disagree": 0}, "on_each_pair's_order": {"agree": 3, "disagree": 0}, "mean_difference": -0.0833, "mean_absolute_difference_as_percent_of_the_mean_size": 1.6, "mean_absolute_difference_in_changes_between_members_as_percent_of_their_mean_size": 28.1}, "r²SCAN-D4 against ωB97M-V": {"on_each_member's_sign": {"agree": 3, "disagree": 0}, "on_each_pair's_order": {"agree": 2, "disagree": 1}, "mean_difference": -0.163, "mean_absolute_difference_as_percent_of_the_mean_size": 3.7, "mean_absolute_difference_in_changes_between_members_as_percent_of_their_mean_size": 71.1}, "B2GP-PLYP-D3(BJ) against ωB97M-V": {"on_each_member's_sign": {"agree": 3, "disagree": 0}, "on_each_pair's_order": {"agree": 3, "disagree": 0}, "mean_difference": 0.0, "mean_absolute_difference_as_percent_of_the_mean_size": 1.0, "mean_absolute_difference_in_changes_between_members_as_percent_of_their_mean_size": 22.7}, "CCSD(T) against ωB97M-V": {"on_each_member's_sign": {"agree": 3, "disagree": 0}, "on_each_pair's_order": {"agree": 3, "disagree": 0}, "mean_difference": -0.00667, "mean_absolute_difference_as_percent_of_the_mean_size": 1.0, "mean_absolute_difference_in_changes_between_members_as_percent_of_their_mean_size": 22.7}}}, {"quantity": "the adiabatic electron affinity, in eV", "methods_and_checks": ["Single points in PySCF, in a triple-zeta basis with diffuse functions (quadruple zeta for CCSD(T)), on ωB97X-D3(BJ) structures, with a shared spin–orbit shift and, unless the value is vertical, zero-point energy. A member may never have been made. Each ion has the lowest form that any start reached. Other isomers weren't searched for, and may lie lower. The check that follows covers only the members that are marked as within it. On 36 measured adiabatic electron affinities of transition metals' compounds (mostly oxides and carbonyls, with only two halides), ωB97M-V is off by a mean of 0.20 eV (9.8%), which passes the limit of 12% that was set beforehand, as do its trends."], "members": [{"member": "IrF2", "note": "In r²SCAN-D4 the adiabatic affinity is above the vertical detachment energy, by up to 0.21 eV in electronic energy, which a method's own lowest structures and states couldn't give. These are single points on ωB97X-D3(BJ)'s, so at least one of the two values is poor there.", "ωB97M-V": 2.5, "PBE0-D3(BJ)": 2.55, "r²SCAN-D4": 2.8, "B2GP-PLYP-D3(BJ)": 2.72, "CCSD(T)": 2.78}, {"member": "IrHF2", "ωB97M-V": 2.43, "PBE0-D3(BJ)": 2.3, "r²SCAN-D4": 2.2, "B2GP-PLYP-D3(BJ)": 2.44, "CCSD(T)": 2.45}, {"member": "IrH2F2", "ωB97M-V": 2.36, "PBE0-D3(BJ)": 2.21, "r²SCAN-D4": 2.11, "B2GP-PLYP-D3(BJ)": 2.36, "CCSD(T)": 2.41}], "agreement": {"margin": 0.05, "all methods": {"on_each_member's_sign": {"agree": 3, "disagree": 0}, "on_each_pair's_order": {"agree": 2, "disagree": 0, "too_close_to_tell": 1}}, "PBE0-D3(BJ) against ωB97M-V": {"on_each_member's_sign": {"agree": 3, "disagree": 0}, "on_each_pair's_order": {"agree": 3, "disagree": 0}, "mean_difference": -0.0767, "mean_absolute_difference_as_percent_of_the_mean_size": 4.5, "mean_absolute_difference_in_changes_between_members_as_percent_of_their_mean_size": 142.9}, "r²SCAN-D4 against ωB97M-V": {"on_each_member's_sign": {"agree": 3, "disagree": 0}, "on_each_pair's_order": {"agree": 3, "disagree": 0}, "mean_difference": -0.06, "mean_absolute_difference_as_percent_of_the_mean_size": 10.7, "mean_absolute_difference_in_changes_between_members_as_percent_of_their_mean_size": 392.9}, "B2GP-PLYP-D3(BJ) against ωB97M-V": {"on_each_member's_sign": {"agree": 3, "disagree": 0}, "on_each_pair's_order": {"agree": 3, "disagree": 0}, "mean_difference": 0.0767, "mean_absolute_difference_as_percent_of_the_mean_size": 3.2, "mean_absolute_difference_in_changes_between_members_as_percent_of_their_mean_size": 157.1}, "CCSD(T) against ωB97M-V": {"on_each_member's_sign": {"agree": 3, "disagree": 0}, "on_each_pair's_order": {"agree": 2, "disagree": 0, "too_close_to_tell": 1}, "mean_difference": 0.117, "mean_absolute_difference_as_percent_of_the_mean_size": 4.8, "mean_absolute_difference_in_changes_between_members_as_percent_of_their_mean_size": 185.7}}}, {"quantity": "the peak of the total cross section for ionisation by electrons, in Å²", "methods_and_checks": ["The binary-encounter-Bethe (BEB) model, on PySCF's Hartree–Fock orbitals with its threshold moved to DFT's ionisation energy, or on G₀W₀'s levels from ωB97X-D3(BJ). Both have core potentials beyond Ne. On 1 measured peak cross section of a transition metal's compound, BEB on Hartree–Fock's levels is off by 0.30 Å² (2.0%), but that is too few to judge."], "members": [{"member": "IrF2", "BEB on Hartree–Fock's levels": 6.85, "BEB on G₀W₀'s levels": 8.43}, {"member": "IrHF2", "BEB on Hartree–Fock's levels": 6.97, "BEB on G₀W₀'s levels": 8.61}, {"member": "IrH2F2", "BEB on Hartree–Fock's levels": 7.52, "BEB on G₀W₀'s levels": 9.25}], "agreement": {"BEB on G₀W₀'s levels against BEB on Hartree–Fock's levels": {"on_each_member's_sign": {"agree": 3, "disagree": 0}, "on_each_pair's_order": {"agree": 3, "disagree": 0}, "mean_difference": 1.65, "mean_absolute_difference_as_percent_of_the_mean_size": 23.2, "mean_absolute_difference_in_changes_between_members_as_percent_of_their_mean_size": 22.4}}}, {"quantity": "the mean static electronic polarisability, in Å³", "methods_and_checks": ["ωB97M-V without its VV10 term, in PySCF, with all electrons in x2c-TZVPPall and diffuse functions. The polarisability is the electronic part alone, from the dipole in small static fields. The check that follows covers only the members that are marked as within it. On 16 measured polarisabilities (of hydrides, halides, three metallocenes and OsO4), ωB97M-V is off by a mean of 0.31 Å³ (3.6%), which passes the limit of 6% that was set beforehand, as do its trends."], "members": [{"member": "IrF2", "ωB97M-V": 4.98}, {"member": "IrHF2", "ωB97M-V": 5.62}, {"member": "IrH2F2", "ωB97M-V": 5.65}]}]}